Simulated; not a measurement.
{"film": "amorphous InGaZnO₄ of low density (4.75 g/cm³)", "defect": "one added H", "method": "Plane-wave PAW DFT in VASP 6.6.1, with the potentials In_d, Ga_d_GW, Zn, O and H, at 450 eV, in a periodic amorphous cell of about 72 metal atoms, made self-consistent at the one k-point (¼, ¼, ¼). Each run begins with a rough one in PBEsol, which in a charged cell gives a BRMIX warning, as it starts from neutral atoms. Every run is a single point at a structure that r²SCAN relaxed in our DFT code, in a cell that a learned potential had quenched. A defect's structure is a minimum from a search about one site. It needn't be the lowest there, nor its charge the stable one. The cell has one defect for about 100 O, and a uniform background cancels any charge. Its O are matched to the perfect film's by the least movement, which also names any vacant site, and a distance from the defect is from the nearest of that site and its H. r²SCAN and LAK are meta-GGAs, and HSE06 is a screened hybrid. A shift is a core electron's binding energy, as XPS sees it, less its element's mean in the perfect cell. An initial-state shift has no hole, and is that of the depth of r²SCAN's 1s level, for the metals too. A shift with the hole comes from the cost in total energy of taking an electron from one atom's O 1s, In 3d, Ga 2p or Zn 2p shell and out of the cell, while the valence electrons relax, without spin, and the atoms and the other core electrons are held. That cost less the 1s level's depth is set against its mean over eight O, or two atoms of that metal, drawn at random from the perfect cell, and the difference is added to the initial-state shift. A defect's cell is aligned with the perfect one on the levels of the half of the atoms that lie furthest from the defect. The atoms described are any hydroxyl's O, the nearest metal to any H on metal and, where electrons are trapped, the nearby metal or pair of metals whose spheres gain most s electrons in r²SCAN. Beside an H, those must also match the metals that hold the electrons in our DFT code. If that leaves no O or no metal, the most changed one is added, which is that within 4 Å whose 1s level the defect moves most, up or down. In, Ga and Zn count as bonded to O within 2.65, 2.35 and 2.5 Å, and to H within 2.45, 2.2 and 2.25, and H to O within 1.3.", "film's_making": "The film is modelled by 8 cubic, periodic and stoichiometric cells of 168 atoms, with no surface and no hydrogen of their own. A learned potential cooled each from a melt, at 10 K/ps from 1,900 to 700 K, in a swollen box that it then released, which left it less dense, with wider voids. r²SCAN relaxed the cells to zero pressure, though a cube keeps a shear stress of about 1 GPa, and aged them: it put a vacancy (neutral, and +2) or a proton at each O, or a hydride beside each metal atom, relaxed, undid that and relaxed again, and kept any form that was over 0.04 eV lower with no O–O or metal–metal bond. A wider search can still find lower ones. A sputtered or ALD film isn't made so, and its structure may differ.", "known_errors": "An initial-state shift can have the wrong sign beside a defect: in our first 450 or so defects, r²SCAN's hole added 0.4 to 1.0 eV at a hydroxyl, and took 0.3 to 1.0 eV from a metal with trapped electrons, 0.2 ± 0.1 from a hydride's metal and 0.1 ± 0.2 from an O beside a vacancy. Beside a charged defect that was alone, with no free carriers, the shifts would be roughly 0.2 eV higher for each positive charge and lower for each negative one, which can be 100% of them, and that isn't added. The few drawn atoms leave the zero of the shifts with a hole unsure by about 0.04 eV, or 8% of a shift of 0.5 eV. In five defects' cells, a cutoff of 600 eV or four k-points moved r²SCAN's shifts by at most 0.01 eV, or 2% of their mean size. Between gases, such shifts were within about 5% of those of PySCF with all electrons, though each metal had only two or three gases. No larger cell was tried, and no second code has repeated a film.", "lab_check": "Against hydroxyls' measured O 1s shifts in eight crystalline hydroxides and oxyhydroxides, r²SCAN's were 14% (0.16 eV) off on average, mostly too small, which passes our bar of 25%. LAK's and HSE06's were 12% off. In amorphous InGaZnO₄, ZnGa₂O₄ and ZnAl₂O₄, seven separations of O 1s from a metal's line, less the same in that metal's own oxide, were 92% (0.23 eV) off in r²SCAN, which misses that bar, though the sources themselves scatter by 0.1 to 0.3 eV. The shifts of metal–metal bonds in GaSe and InSe had the right sign and were 33% too small, but are too few for a test. No shift at a vacancy or a hydride was checked.", "series": "XPS shifts: added H atoms in amorphous InGaZnO₄ of low density (4.75 g/cm³)", "cell": {"name": "cell 8, site 114", "atoms_with_no_defect": "In24 Ga24 Zn24 O96", "side_Å": 13.98, "film's_density_g/cm³": 4.75}, "charge": "−1", "hydrogen_is": "H on metal", "atoms_within_4_Å_of_the_defect_or_described_below,_by_their_numbers_in_this_cell,_xyz_in_Å": "H 168: 0.00 0.00 0.00; Ga 46: -0.68 0.44 1.34; In 8: 0.83 1.89 -0.96; O 131: 1.39 -1.94 -0.55; O 153: 2.39 1.15 0.13; Zn 51: 2.48 -0.78 0.56; O 96: -2.49 0.53 0.83; O 135: 0.12 2.00 1.84; O 103: 0.61 0.68 -2.63; O 134: -1.65 -2.42 -0.03; O 129: -0.87 -0.56 2.82; Ga 45: -2.52 1.49 -0.78; Ga 25: 0.12 -3.02 0.24; O 110: -2.23 0.23 -2.07; O 114: -1.13 2.74 -0.77; In 12: 1.39 -1.35 -2.56; O 115: 2.16 -0.34 2.48; Zn 63: 2.04 1.66 2.02; Ga 30: -3.04 -1.38 0.59; Zn 66: 0.68 -1.64 3.03; Ga 39: -1.00 0.16 -3.46; O 149: 0.43 -3.20 2.01", "about_this_form": ["This form came from a search for H on metal, which usually isn't the lowest at this charge: in r²SCAN a hydroxyl beside a metal–metal bond is often lower.", "The film doesn't go back once this defect is undone, so its changes include a lasting rearrangement."], "atoms": [{"line": "O 1s of atom 153", "is": "the most changed O within 4 Å", "neighbours_(and_how_many_O_each_metal_has)": "Zn at 1.98 Å (4 O), Zn at 1.98 Å (4 O), In at 2.05 Å (4 O)", "from_the_defect_Å": 2.66, "in_the_perfect_film": "Ga at 1.89 Å (4 O), In at 2.08 Å (4 O), Zn at 2.10 Å (4 O), Zn at 2.25 Å (4 O)", "moved_from_there_Å": 1.43, "initial-state_shift_in_r²SCAN_eV": -0.72, "of_which_the_change_from_the_perfect_film_eV": -1.25, "shift_with_the_hole_eV": {"r²SCAN": -0.9, "LAK": -0.9, "HSE06": -0.93}}, {"line": "Ga 2p of atom 46", "is": "the nearest metal to an H on metal", "neighbours": "O at 1.79, 1.83 and 1.88 Å; H at 1.57 Å; nearest metal Ga at 3.00 Å", "from_the_defect_Å": 1.57, "in_the_perfect_film": "O at 1.81, 1.82, 1.85 and 1.89 Å; nearest metal Zn at 2.72 Å", "moved_from_there_Å": 0.27, "initial-state_shift_in_r²SCAN_eV": -0.3, "of_which_the_change_from_the_perfect_film_eV": -0.3, "shift_with_the_hole_eV": {"r²SCAN": -0.51, "LAK": -0.47, "HSE06": -0.55}}], "other_atoms_within_4_Å": {"columns": "the atom (and its neighbours), its distance from the defect in Å, its initial-state shift in r²SCAN, and the change in that from the perfect film, in eV", "rows": ["In 8 (4 O and 1 H, was 4 O) 2.28 -0.03 -0.47", "O 131 (InGaZn) 2.45 -0.04 -0.06", "Zn 51 (4 O) 2.66 -0.19 -0.27", "O 96 (Ga3) 2.68 0.23 -0.33", "O 135 (GaZn2) 2.73 -0.34 0.01", "O 103 (In2Ga) 2.79 -0.19 -0.40", "O 134 (Ga2Zn) 2.93 -0.14 -0.05", "O 129 (GaZn2) 3.00 -0.49 -0.30", "Ga 45 (4 O) 3.03 0.18 -0.05", "Ga 25 (4 O) 3.04 -0.39 0.07", "O 110 (InGa2) 3.05 -0.17 -0.04", "O 114 (InGa2) 3.06 0.49 -0.16", "In 12 (5 O) 3.21 -0.14 -0.12", "O 115 (InZn3) 3.31 -0.04 -0.21", "Zn 63 (4 O) 3.31 -0.33 -0.68", "Ga 30 (4 O) 3.40 -0.04 -0.05", "Zn 66 (4 O) 3.51 -0.45 -0.31", "Ga 39 (4 O) 3.60 -0.26 -0.12", "O 149 (GaZn2) 3.80 -0.59 0.10"]}, "initial-state_shifts_in_r²SCAN_of_the_cell's_96_O": {"mean_change_from_the_perfect_film_of_the_11_within_4_Å_eV": -0.24, "greatest_eV": {"here": 0.68, "at_the_same_sites_in_the_perfect_film": 0.72}, "number_over_+0.8_eV": {"here": 0, "at_the_same_sites_in_the_perfect_film": 0}}, "rough_addition_to_the_shifts_beside_the_defect_if_it_were_alone,_with_no_background_or_free_carriers,_as_a_point_charge_in_the_film's_calculated_static_permittivity_eV": -0.3, "mean_seconds_for_one_hole_on_16_vCPUs,_with_the_last_two_starting_from_r²SCAN's_orbitals": {"the start in PBEsol": 356, "r²SCAN": 718, "LAK": 808, "HSE06": 3210}, "run_times": ["r²SCAN ground state, with core levels and field gradients, in VASP, 2 runs (168 to 169 atoms): 868 to 1,013 s each on 16 vCPUs (AMD EPYC).", "single points with a core hole in r²SCAN, then LAK, then HSE06, in VASP, 2 runs (169 atoms): 4,553 to 5,636 s each on 16 vCPUs (AMD EPYC).", "LAK ground state, with core levels and field gradients, in VASP (169 atoms): 1,310 s on 16 vCPUs (AMD EPYC).", "HSE06 ground state, with core levels and field gradients, in VASP (169 atoms): 2,441 s on 16 vCPUs (AMD EPYC)."]}